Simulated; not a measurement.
{"property": "XPS core-level shifts at a defect", "host": "diamond", "formula": "C", "space_group": "Fd-3m", "defect": "As on a site of C next to O on a site of C", "symbol": "As_C–O_C(+1)", "charge": 1, "series": ["Core-level shifts of As in diamond", "Core-level shifts of O in diamond", "Core-level shifts of the host's atoms around a guest on a site of C next to O on a site of C in diamond"], "method": "Every value is calculated by DFT, and not measured, in the plane-wave PAW program VASP 6.6.1. The cell has 216 sites, on a lattice from r²SCAN in our DFT code, with one mean-value k-point, a cutoff of 410 eV and the PAW files As_GW, C and O. The start is the lowest state of this charge in an earlier search of many sites, shapes and spins, in r²SCAN and HSE06. Its relaxation is in the meta-GGA r²SCAN, as a closed shell. That state's bonds, charges and core levels are used to choose at most three atoms, within 5.5 Å of the defect. On that structure, r²SCAN, the screened hybrid HSE06 and the GGA PBEsol give each one's binding energy as the difference of two total energies (ΔSCF), without and with a whole core hole. Its electron leaves the cell, the valence electrons relax, and the atoms and the other core electrons are held. The hole has no spin, and there is no spin–orbit coupling. Such an energy holds a constant of the PAW file, so only its shift is given, from a reference in the same supercell. Our own code aligns each cell with the perfect one by its far atoms' core levels, and takes out the potential of a charged defect's images, as Kumagai and Oba's point charges (Phys. Rev. B 89, 195205) in the crystal's calculated static permittivity. The warm-ups start from neutral atoms' density, which in a charged cell draws a harmless warning from VASP's mixer (BRMIX).", "definitions": "A positive shift is to a higher binding energy. It's that between two peaks of one sample, with one Fermi level, in the limit of few defects. A defect that moves the Fermi level also moves all the peaks together, which isn't counted. A charged defect's own potential is counted, with no screening by free carriers or by a nearby defect of the other sign. The initial-state part is from the Kohn–Sham core level in the ground state, and the screening part is the rest, which is negative where the electrons screen the hole better than at the reference. The final state is the one that an SCF with a closed shell reached, and there are no satellites, widths or intensities. Few atoms lie beside a dilute defect, so a shift doesn't show that its peak could be seen. A small v is a vacancy.", "lab_check": "This method missed its lab check, whose mark was a mean miss of 25%. On 36 shifts of a host's atom with one or two known bonds changed, r²SCAN's mean miss was 0.63 eV, or 56% of the measured shifts' mean size (59% in HSE06 and 52% in PBEsol). Of the 34 that were measured at 0.3 eV or more, it gave 33 the right sign and 1 almost no shift, but it gave the smaller shift of Si–H in silicon the wrong sign. All are lines of O, C, Si, Ge or As, so no metal's line was checked, and none was measured at a lone defect in a bulk crystal. They are of the same bond at a surface, at an interface or in a film, where its strain, screening and charge differ. Our shift was too large in 13 of the 14 where our defect was charged (mostly O–H), and too small in 15 of the 22 where it was neutral. On 6 shifts between two forms of a guest, mostly in heavily doped or implanted samples, r²SCAN's mean miss was 2.55 eV (89%), with every sign right. Most of that miss is from two shifts in SiO₂ between forms of opposite charge, which it made about 2.5 times too large.", "known_error": "In our tests in r²SCAN, a cell about twice as large moved 35 shifts at 16 charged defects by a mean 0.02 eV (1.5% of their mean size) and at most 0.08, and 12 shifts at 6 neutral ones by a mean 0.04 eV (6%) and at most 0.15, at a deep defect in silicon. A cutoff of 600 eV with harder PAW files for the light elements moved 20 shifts by a mean 0.01 eV (0.7%). Like atoms' core levels in the perfect cells differ by up to 0.04 eV, and mostly by under 0.01, so a shift of under 0.1 eV means little. Searching 61 defects again, with three times the random moves, found a lower state at 7 of their 183 stable charges (4%).", "notes": ["With one k-point, atoms that should be alike beside a deep defect in silicon can differ in their places and shifts, and the most shifted of them is the one given. This host has shown the same error.", "This PAW file for As freezes the shallow 3d shell that holds the hole, which can put its shifts off, above all beside O or F. "], "lines": [{"line": "As 3d", "atom": "As1", "which": "the defect's own As", "neighbours_in_r²SCAN": "1 O at 1.77 Å and 4 C at 1.78 to 2.20 Å", "against": "the line of As_C(+1) in the same crystal", "shift_eV": {"r²SCAN": -0.18, "HSE06": -0.12, "PBEsol": -0.22}, "agreement_between_methods": "The three methods agree on the sign. They span 0.10 eV, or 58% of their mean size.", "parts_in_r²SCAN_eV": {"initial_state": 0.17, "screening": -0.35}, "alignment_and_images_included_in_r²SCAN_eV": -0.02, "reference_sites_in_r²SCAN": [{"neighbours": "4 C at 1.77 Å"}]}, {"line": "O 1s", "atom": "O2", "which": "the defect's own O", "neighbours_in_r²SCAN": "2 C at 1.42 Å and 1 As at 1.77 Å", "against": "the line of O_i(0) in the same crystal", "shift_eV": {"r²SCAN": 2.27, "HSE06": 2.35, "PBEsol": 2.19}, "agreement_between_methods": "The three methods agree on the sign. They span 0.16 eV, or 7% of their mean size.", "parts_in_r²SCAN_eV": {"initial_state": 3.23, "screening": -0.96}, "alignment_and_images_included_in_r²SCAN_eV": 0.66, "reference_sites_in_r²SCAN": [{"neighbours": "2 C at 1.27 Å"}]}, {"line": "C 1s", "atom": "C3", "which": "the C whose bonds the defect changes most, or one of several such, which is on or near a site of its own, 1.4 Å from the nearest part of the defect", "neighbours_in_r²SCAN": "1 O at 1.42 Å and 3 C at 1.49 to 1.59 Å", "against": "the line of C in the perfect crystal", "shift_eV": {"r²SCAN": 2.75, "HSE06": 2.85, "PBEsol": 2.65}, "agreement_between_methods": "The three methods agree on the sign. They span 0.20 eV, or 7% of their mean size.", "parts_in_r²SCAN_eV": {"initial_state": 2.71, "screening": 0.04}, "alignment_and_images_included_in_r²SCAN_eV": 0.71, "reference_sites_in_r²SCAN": [{"neighbours": "4 C at 1.54 Å"}]}], "structure_in_r²SCAN": {"shape": "One As lies 0.32 Å from a 4-fold site of C, with 1 O at 1.77 Å and 4 C at 1.78 to 2.20 Å. One O lies 0.63 Å from a 4-fold site of C, with 2 C at 1.42 Å and 1 As at 1.77 Å. Those two atoms are 1.77 Å apart.", "largest_force_eV_per_Å": 0.03, "triplet_above_the_closed_shell_at_this_structure_and_k_point_eV": 2.94, "nearest_and_most_shifted_atoms": {"columns": "atom, x, y and z (Å from the defect's middle), and initial-state shift (eV; As 3d, C 1s and O 1s) from its own site in the perfect crystal, or for one of the defect's own atoms from its reference", "rows": ["As1 -0.310 0.768 -0.310 +0.17", "O2 0.310 -0.768 0.311 +3.23", "C3 1.292 -1.248 -0.603 +2.71", "C4 -0.603 -1.249 1.292 +2.71", "C5 0.508 1.773 -1.534 +0.62", "C6 -1.535 1.773 0.509 +0.63", "C7 -1.452 -0.237 -1.453 +0.50", "C8 1.239 0.972 1.238 -0.14", "C9 -1.487 -2.024 0.361 +0.82", "C10 0.362 -2.024 -1.487 +0.82", "C11 0.341 -1.998 2.171 +0.81", "C12 2.172 -1.998 0.341 +0.81", "C13 -0.550 -2.875 -0.550 +0.80", "C14 1.248 -2.859 1.247 +0.81", "C15 -0.563 2.620 1.318 +0.72", "C16 1.318 2.620 -0.563 +0.72", "C17 -1.405 -0.148 2.120 +1.34", "C18 2.120 -0.147 -1.405 +1.35", "C19 1.286 0.756 -2.351 +1.03", "C20 -2.351 0.757 1.286 +1.02", "C21 -2.336 -1.076 -0.529 +0.91", "C22 -0.528 -1.076 -2.337 +0.91"]}, "references": {"As_C(+1)": "One As lies on a 4-fold site of C, with 4 C at 1.77 Å.", "O_i(0)": "One O lies 0.88 Å from a 4-fold site of C, with 2 C at 1.27 Å. Of the host's other atoms, these have drawn apart: C–C from 1.54 to 2.38 Å."}, "primitive_cell_Å": ["0.0000 1.7799 -1.7799", "-1.7799 -1.7799 0.0000", "0.0000 1.7799 1.7799"], "supercell_matrix": [[-3, 0, 3], [-3, 0, -3], [-3, -6, -3]], "nearest_image_Å": 10.7}, "run_times": ["r²SCAN relaxation in VASP, with core levels and a triplet's single point, 3 runs (216 to 217 atoms): 177 to 361 s each on 16 vCPUs (AMD EPYC).", "r²SCAN relaxation of the perfect cell in VASP, with core levels and Bader charges (216 atoms): 156 s on 16 vCPUs (AMD EPYC).", "r²SCAN single point in VASP, and its Bader charges in critic2 (216 atoms): 141 s on 16 vCPUs (AMD EPYC).", "r²SCAN single points without a core hole and with each, in VASP, from a semilocal warm-up, 4 runs (216 to 217 atoms): 105 to 740 s each on 16 vCPUs (AMD EPYC, Intel Xeon).", "HSE06 single point without a core hole, in VASP, from a semilocal warm-up, 4 runs (216 to 217 atoms): 314 to 424 s each on 16 vCPUs (AMD EPYC).", "HSE06 single point with a core hole, in VASP, from a semilocal warm-up, 6 runs (216 to 217 atoms): 228 to 508 s each on 16 vCPUs (AMD EPYC, Intel Xeon).", "PBEsol single points without a core hole and with each, in VASP, from a semilocal warm-up, 4 runs (216 to 217 atoms): 140 to 265 s each on 16 vCPUs (AMD EPYC).", "PBEsol single point without a core hole, in VASP, from a semilocal warm-up (216 atoms): 80 s on 16 vCPUs (AMD EPYC)."]}